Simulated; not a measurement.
{"guest": "Ge", "face": "Co(0001)", "about": "Ge in place of Co, from the face inwards. That bears on whether it gathers at the face of a growing film of Co, or is buried in it.", "method": "Plane-wave PAW DFT in VASP 6.6.1, with its usual datasets at 450 eV. rev-vdW-DF2 made the structures, from the proposals of the learned potential PET-MAD. RPBE, BEEF-vdW and r²SCAN+rVV10 are single points on those, with all lengths scaled to each one's own lattice. The face is an ideal one, in a small cell with no other defect, and energies are electronic unless they say otherwise. The slab is Co54, 10.0 Å thick with its lowest 18 atoms held, in a cell of 0.48 nm² by 23.5 Å. Its k-mesh is 3×3 for structures and 5×5 for energies, which are extrapolated from a Gaussian smearing of 0.2 eV, and have a dipole correction. The slab is a ferromagnet in every run, and rev-vdW-DF2's nonlocal term has its form for spin. Against rev-vdW-DF2's, lengths are +1.7% in RPBE, +1.2% in BEEF-vdW, -0.2% in r²SCAN+rVV10. The guest is counted from solid Ge, and the atom that it replaces from ferromagnetic solid Co.", "search": "One Co atom was replaced in each of 3 of its planes. At each site, PET-MAD relaxed 32 starts up to 1.5 Å off the site, and DFT the lowest one or two that stayed within 2.4 Å of it and left the other atoms on theirs. Any structure in which whole planes of the film had slid was set aside, even if lower, since these values are for the unfaulted film. The guest may be lower between the atoms, on top of the face, or where a neighbour has filled the site, none of which is sought here, and nor is any barrier.", "known_errors": ["Our check against measurements, mostly quoted ones, had only lone atoms in pure metals, with no halogen and only two on a lattice site. It added the interstitials' zero-point energies. For the deepest H's energy against the enthalpy of solution in the bulk, in 14 cases (H), rev-vdW-DF2 was off by a mean 0.11 eV (24% of their mean size), and by 21% in the changes between them, which met our mark. The first figure is 42% in RPBE, 52% in BEEF-vdW and 23% in r²SCAN+rVV10. For the face's state against the deepest, beside the enthalpy of segregation, in 15 cases (C, S, Si and H), rev-vdW-DF2 was off by a mean 0.29 eV (23% of their mean size), and by 56% in the changes between them, which missed our mark. The first figure is 25% in RPBE, 25% in BEEF-vdW and 30% in r²SCAN+rVV10. Those on a lattice site were off by 0.70 eV (50%) and 0.75 eV (79%), against measurements that we had marked beforehand as weak.", "In random samples, the differences between a case's states and tops moved by a mean 0.01 eV (1% of their mean size) and at most 0.10 eV, in 174 cases, with two more k-points each way in rev-vdW-DF2. Lone atoms' formation energies then moved by a mean 0.01 eV (1% of their mean size) and at most 0.14 eV, in 171 cases. The Bader charges' grid wasn't tested.", "Our DFT code, a second code with its own datasets, differed on the energies between states and tops by a mean 0.02 eV (1% of their mean size) and at most 0.14 eV, in 122 cases, and in r²SCAN+rVV10 by a mean 0.02 eV (1% of their mean size) and at most 0.15 eV, in 122 cases. It didn't repeat the formation energies.", "On lattice sites, a larger slab moved those differences in rev-vdW-DF2 by a mean 0.11 eV (13% of their mean size) and at most 0.53 eV, in 18 cases, and the formation energies by a mean 0.09 eV (5% of their mean size) and at most 0.59 eV, in 20 cases.", "Between the atoms, a larger slab moved those differences in rev-vdW-DF2 by a mean 0.08 eV (4% of their mean size) and at most 0.37 eV, in 9 cases, and the formation energies by a mean 0.05 eV (4% of their mean size) and at most 0.20 eV, in 9 cases.", "With three times the starts, on the same potential, 1 of 119 states and 1 of 15 tops were new or over 0.05 eV lower."], "sites": [{"site_under_the_outermost_atoms_Å": 0.0, "the_guest_lies": "in the site", "formation_energy_eV": {"rev-vdW-DF2": -1.33, "RPBE": -1.14, "BEEF-vdW": -1.16, "r²SCAN+rVV10": -1.24, "range": "0.19 eV, 16% of their mean size", "signs": "agree"}, "energy_over_that_at_4.0_Å_eV": {"rev-vdW-DF2": -1.08, "RPBE": -0.99, "BEEF-vdW": -1.01, "r²SCAN+rVV10": -1.1, "range": "0.11 eV, 11% of their mean size", "signs": "agree"}, "in_rev-vdW-DF2": {"move_off_the_site_Å": 0.28, "height_over_the_clean_face's_outermost_atoms_Å": 0.28, "nearest_neighbours_Å": {"Co": [2.51, 2.51, 2.52, 2.52, 2.52, 2.52, 2.65, 2.65, 2.66]}, "bader_charge_e": -0.06, "largest_move_of_a_film_atom_Å": 0.03, "change_of_the_cell's_moment_μB": -2.7, "it_and_its_neighbours_Å": "Ge 0.00 0.00 0.28; Co 1.25 -2.17 0.00; Co 2.50 0.00 0.00; Co 1.25 2.16 0.00; Co -1.25 -2.17 0.00; Co -2.50 0.00 0.00; Co -1.25 2.16 0.00; Co 1.23 0.71 -1.97; Co 0.00 -1.42 -1.97; Co -1.23 0.71 -1.97"}}, {"site_under_the_outermost_atoms_Å": 1.9, "the_guest_lies": "in the site", "formation_energy_eV": {"rev-vdW-DF2": -0.06, "RPBE": 0.05, "BEEF-vdW": 0.05, "r²SCAN+rVV10": 0.1, "range": "0.16 eV, of values near zero", "signs": "differ"}, "energy_over_that_at_4.0_Å_eV": {"rev-vdW-DF2": 0.19, "RPBE": 0.2, "BEEF-vdW": 0.2, "r²SCAN+rVV10": 0.24, "range": "0.05 eV, 24% of their mean size", "signs": "agree"}, "in_rev-vdW-DF2": {"move_off_the_site_Å": 0.02, "height_over_the_clean_face's_outermost_atoms_Å": -1.96, "nearest_neighbours_Å": {"Co": [2.48, 2.49, 2.49, 2.49, 2.49, 2.49, 2.51, 2.51, 2.51, 2.51, 2.51, 2.51]}, "bader_charge_e": 0.08, "largest_move_of_a_film_atom_Å": 0.06, "change_of_the_cell's_moment_μB": -3.2, "it_and_its_neighbours_Å": "Ge 0.00 0.00 -1.96; Co 0.00 1.45 0.06; Co 1.26 -0.73 0.06; Co -1.26 -0.73 0.06; Co 0.00 1.44 -3.99; Co -1.25 -0.72 -3.99; Co 1.25 -0.72 -3.99; Co 1.25 2.17 -1.93; Co -1.25 2.17 -1.93; Co 2.51 0.00 -1.93; Co -2.51 0.00 -1.93; Co 1.25 -2.17 -1.93; Co -1.25 -2.17 -1.93"}}, {"site_under_the_outermost_atoms_Å": 4.0, "the_guest_lies": "in the site", "formation_energy_eV": {"rev-vdW-DF2": -0.25, "RPBE": -0.15, "BEEF-vdW": -0.15, "r²SCAN+rVV10": -0.14, "range": "0.11 eV, 64% of their mean size", "signs": "agree"}, "in_rev-vdW-DF2": {"move_off_the_site_Å": 0.02, "height_over_the_clean_face's_outermost_atoms_Å": -3.95, "nearest_neighbours_Å": {"Co": [2.49, 2.49, 2.49, 2.51, 2.51, 2.51, 2.51, 2.51, 2.51, 2.52, 2.52, 2.52]}, "bader_charge_e": 0.04, "largest_move_of_a_film_atom_Å": 0.06, "change_of_the_cell's_moment_μB": -3.0, "it_and_its_neighbours_Å": "Ge 0.00 0.00 -3.95; Co 0.00 -1.44 -5.98; Co 1.25 0.72 -5.98; Co -1.25 0.72 -5.98; Co 2.51 0.00 -3.95; Co 1.25 -2.17 -3.95; Co 1.25 2.17 -3.95; Co -1.26 -2.17 -3.95; Co -1.25 2.17 -3.95; Co -2.51 0.00 -3.95; Co 0.00 -1.44 -1.89; Co 1.25 0.72 -1.89; Co -1.25 0.72 -1.89"}}], "run_times": ["rev-vdW-DF2 single points on a crystal at several volumes in VASP, 2 runs (2 atoms): 432 to 756 s each on 16 vCPUs (AMD EPYC).", "RPBE single points on a crystal at several volumes in VASP, 2 runs (2 atoms): 40 to 76 s each on 16 vCPUs (AMD EPYC).", "BEEF-vdW single points on a crystal at several volumes in VASP, 2 runs (2 atoms): 399 to 414 s each on 16 vCPUs (AMD EPYC).", "r²SCAN+rVV10 single points on a crystal at several volumes in VASP, 2 runs (2 atoms): 207 to 214 s each on 16 vCPUs (AMD EPYC).", "a search with the learned potential PET-MAD, 5 runs (54 atoms): 40 to 72 s each on 16 vCPUs (AMD EPYC, Intel Xeon).", "rev-vdW-DF2 relaxation of a slab in VASP, with the learned potential PET-MAD choosing the steps, 5 runs (54 atoms): 1,910 to 2,929 s each on 16 vCPUs (AMD EPYC, Intel Xeon).", "rev-vdW-DF2 single point on a slab in VASP, with Bader's charges by critic2, 4 runs (54 atoms): 1,948 to 2,861 s each on 16 vCPUs (AMD EPYC).", "RPBE, BEEF-vdW and r²SCAN+rVV10 single points on a slab in VASP, 4 runs (54 atoms): 6,920 to 12,766 s each on 16 vCPUs (AMD EPYC, Intel Xeon)."]}